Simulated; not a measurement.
{"formula": "Na3PuO4(OH)2", "space_group": "Fdd2", "property": "magnetic ground state among collinear orders", "method": {"name": "r²SCAN", "program": "dft", "known_error": "On compounds of Ce, Yb and the actinides in our tests, it told rightly whether a magnet has a net moment or is an antiferromagnet in 29 of 41, and gave moments to 30 of 43 that have no magnetic order."}, "notes": ["The moments are spins alone, and a site's is that within a sphere whose radius is about 0.4 of its atom's shortest bond.", "A label such as O2 counts that element's sites, in the structure's order.", "The values with spin–orbit coupling rest on a further run, with no atom moved and the spins started along c. All the others leave it out. A small change in an actinide's spin doesn't show that the coupling matters little.", "A partly filled 5f shell has several states in r²SCAN, and a calculation can end in one that is up to 0.1 eV per atom above the lowest, with another gap and another ranking of the magnetic orders.", "The moments on plutonium are the spins alone, without the orbital moment, which opposes the spin and is usually as large or larger. The real moments on plutonium, and their order, may be quite different, or they may vanish.", "r²SCAN puts the filled 5f levels of plutonium too high and the empty ones too low, so the real gap may be much wider than r²SCAN's, as it was by 1.5 to 2 eV in our tests of three dioxides.", "With spin–orbit coupling a gap in r²SCAN is usually too narrow, so it needn't be nearer the real one than the gap without."], "caution": "Some of these results are doubtful; see the notes after them.", "structure": {"cell": {"a": 5.915, "b": 19.963, "c": 10.188}, "sites": [["Na", "8a", 0, 0, 0], ["Na", "16b", -0.0042, 0.091, 0.6578], ["Pu", "8a", 0, 0, 0.3349], ["O", "16b", 0.0572, 0.1793, 0.0976], ["O", "16b", 0.1066, 0.1977, 0.715], ["O", "16b", 0.1089, 0.1981, 0.4535], ["H", "16b", 0.004, 0.1376, 0.1356]], "relaxed_in": "r²SCAN", "starting_structure": "a guess, made by putting other elements into another crystal's structure, and relaxing or resizing it with learned potentials"}, "values": {"magnetic_order": "ferromagnetic", "kind_of_order_is_decided_in_this_method": false, "net_moment_μB_per_formula_unit": 1.0, "magnetisation_T": 0.078, "site_moments_μB": {"Pu": 1.0, "O2": -0.05, "O3": -0.05}, "with_spin_orbit": {"sizes_of_spin_moments_μB": {"Pu": 0.94}, "net_spin_moment_μB_per_formula_unit": 0.96}, "without_it_on_the_same_k_points": {"sizes_of_spin_moments_μB": {"Pu": 1.0}, "net_spin_moment_μB_per_formula_unit": 1.0}}, "ground_state": {"method": "r²SCAN", "program": "dft", "energy_above_hull_meV_per_atom": 0}, "notes_on_the_results": {"notes": ["The lowest orders that were compared lie within 1 meV per magnetic atom of each other, so in this method the crystal would order only below about 10 K, if at all, unless other pairs of spins couple more strongly.", "The magnetic order is undecided, since the lowest states are too close to rank with confidence. One of them has opposed spins and no net moment, and the values are for another.", "This is the lowest state found from seven collinear starts. With the full k-points, and relaxed only where that promised a gain, the best other state, in which the share of Pu–Pu pairs that are opposed is all at 5.79 Å and none at 5.89 Å, lies within 0.1 meV per Pu of it."]}}